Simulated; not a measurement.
{"formula": "BaAu4In4", "space_group": "P4_2/nmc", "property": "orbital make-up of the electronic states", "method": {"name": "r²SCAN, with Löwdin's projections of the states", "program": "our DFT code", "known_error": "In our tests on 61 crystals, our DFT code and VASP agreed within 0.05 eV on a centre and 1 point on a share nine times in ten, but another choice of orbitals often changes a share by 10 to 60% of itself, and typically moves a centre by 0.1 eV, or by 0.3 for an early metal's d and 0.7 for a metal's p."}, "notes": ["Our DFT code projects the states on free atoms' orbitals, made orthogonal by Löwdin's method, and our own script averages over energy, so counts and shares are approximate.", "A shell's centre is the mean energy of the middle 80% of its filled states, over all its element's atoms, and its marks are the means around their 10% and 90% points. Its count includes its share of the bonds, so a formally empty shell has one too.", "Energies are from the Fermi level, and states are counted down to −12 eV, or −17 for Ba 5p, In 5s and In 5p. A shell may have gaps between its marks, so its centre is a mean and needn't be a level. Weight in a distant band can pull a mark far out, and the centre too.", "Densities of states are of both spins, and are converged to about 5%, except beside narrow peaks and in dips. Those at the Fermi level are averaged over about 0.1 eV, so beside a steep edge they take in its tail.", "The rest of the states lies in shells that aren't named, such as most elements' outer s, or in no orbital, as between the atoms. Most metals' empty p shells aren't projected on, so their neighbours' counts and shares take in part of that weight.", "The empty d shell of Ba is projected on for the shares, and not for the counts.", "The d shell of Ba is wide enough to take in part of the neighbours' states, so its weight at the Fermi level can be too high.", "These states are calculated without spin–orbit coupling, which would split Au 5d, Ba 5p and In 5p."], "values": {"filled_shells": {"Ba 5p": {"electrons_per_atom": 6.0, "centre_eV": -14.24, "lower_mark_eV": -14.3, "upper_mark_eV": -14.2}, "Au 5d": {"electrons_per_atom": 9.6, "centre_eV": -4.85, "lower_mark_eV": -6.0, "upper_mark_eV": -3.8}, "In 5s": {"electrons_per_atom": 1.3, "centre_eV": -5.53, "lower_mark_eV": -8.5, "upper_mark_eV": -1.2}, "In 5p": {"electrons_per_atom": 2.3, "centre_eV": -3.24, "lower_mark_eV": -7.2, "upper_mark_eV": -0.4}}, "states_at_the_fermi_level_per_eV_per_atom": 0.43, "mean_states_per_eV_per_atom_in_ranges_from_the_fermi_level": {"−1.5 to 0 eV": 0.38, "−0.3 to 0 eV": 0.44, "0 to 0.3 eV": 0.43, "0 to 1.5 eV": 0.31}, "shares_at_the_fermi_level_percent": {"In 5p": 51, "Ba 5d": 16, "In 5s": 11, "Au 5d": 9, "the rest": 13}, "states_at_the_fermi_level_per_eV_per_atom_of_its_element": {"Ba 5d": 0.63, "Au 5d": 0.085, "In 5s": 0.1, "In 5p": 0.5}}, "structure": {"origin_choice": 2, "cell": {"a": 6.905, "c": 9.294}, "sites": [["Ba", "2a", 0.75, 0.25, 0.75], ["Au", "8g", 0.25, 0.0484, 0.5796], ["In", "8g", 0.25, 0.0111, 0.877]], "relaxed_in": "r²SCAN", "starting_structure": "a calculated one from the Alexandria database"}, "ground_state": {"method": "r²SCAN", "program": "our DFT code", "energy_above_hull_meV_per_atom": 17, "magnetic_order": "none"}, "notes_on_the_results": {"notes": ["Within 1.5 eV of the Fermi level the density of states, per eV and atom and averaged over about 0.1 eV, is highest (0.47) at −0.20 eV. It stays above half of that from −2.53 to +0.88 eV, which reaches beyond those 1.5 eV. Within 1.5 eV of the Fermi level it is lowest (0.23) at +0.95 eV."]}, "run_times": {"this_property": ["Our DFT code, r²SCAN single point with density of states, 2 runs (18 atoms, 100 k-points, 700-point k-mesh for the density of states): 55 to 58 s each on 16 vCPUs (Intel Xeon).", "Of these, the runs added for the analysis of the shells (methods run: r²SCAN) used 15 vCPU-minutes.", "Of these, the runs added for the analysis of the Fermi level (methods run: r²SCAN) used 15 vCPU-minutes.", "A calculation may also rest on runs that weren't added for it."]}}